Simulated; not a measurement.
{"formula": "V3Rh2Ir", "space_group": "Cmmm", "property": "relaxed structure and formation energy", "method": {"name": "r²SCAN", "program": "dft", "known_error": "On magnetic metals in our tests, it missed measured formation enthalpies by 0.08 eV per atom and volumes by 2% on average. Its competing phases and elements may have used any of our builds. Put on one zero, their energies agreed within 0.13 meV per atom in nine of ten, but about one magnetic run in fifty ended in another state."}, "notes": ["A learned potential took the relaxation's first steps, and DFT finished it. No distortion of lower symmetry was looked for, except any that an order of spins or orbitals brings, so the crystal may be unstable against one.", "The values with spin–orbit coupling rest on a further run, with no atom moved and the spins started along c. All the others leave it out.", "The hull is built from a list of measured and predicted phases of these elements, in the same method. Most of those were relaxed by a learned potential and then loosely by DFT, which in a few left the potential's cell as it was.", "In our tests the cohesive energies of 22 transition metals missed by 0.4 eV per atom on average, and a compound carries its elements' errors in proportion.", "The states at the Fermi level are averaged over about 0.1 eV.", "A label such as V1 counts that element's sites, in the structure's order.", "The formation energy is relative to bcc V, fcc Rh and fcc Ir.", "Our list of phases has no other structure of this formula, so none was compared.", "r²SCAN can give a metal moments that are too large, or that the real one lacks, and can choose the wrong order."], "caution": "Some of these results are doubtful; see the notes after them.", "structure": {"cell": {"a": 3.87, "b": 11.682, "c": 7.229}, "sites": [["V", "4k", 0, 0, 0.2505], ["V", "8n", 0, 0.332, 0.2503], ["Rh", "2b", 0.5, 0, 0], ["Rh", "2c", 0.5, 0, 0.5], ["Rh", "4i", 0, 0.1668, 0], ["Ir", "4j", 0, 0.166, 0.5]], "relaxed_in": "r²SCAN", "before_relaxation": {"source": "a calculated one from the Alexandria database", "space_group": "Cmmm", "cell": {"a": 3.889, "b": 11.636, "c": 7.322}, "sites": [["V", "4k", 0, 0, 0.2508], ["V", "8n", 0, 0.333, 0.2506], ["Rh", "2b", 0.5, 0, 0], ["Rh", "2c", 0.5, 0, 0.5], ["Rh", "4i", 0, 0.1667, 0], ["Ir", "4j", 0, 0.166, 0.5]]}}, "values": {"formation_energy_eV_per_atom": -0.465, "energy_above_hull_meV_per_atom": 40, "cohesive_energy_eV_per_atom": 5.8, "band_gap_eV": 0.0, "states_at_fermi_level_per_eV_per_atom": 0.85, "unenhanced_sommerfeld_coefficient_mJ_per_K2_per_mol_of_atoms": 2.01, "density_g_per_cm3": 11.2, "volume_Å3_per_atom": 13.62, "magnetic_order": "antiferromagnetic", "kind_of_order_is_decided_in_this_method": true, "net_moment_μB_per_formula_unit": 0.0, "formation_energy_with_spin_orbit_eV_per_atom": -0.465, "band_gap_with_spin_orbit_eV": 0.0, "states_at_fermi_level_with_spin_orbit_per_eV_per_atom": 0.86, "dimensions_of_bonding": 3, "is_polar": false, "nearest_neighbours_Å": {"V–Ir": 2.65, "V–Rh": 2.65}, "neighbours": {"V1": "6 Rh (4 at 2.65 and 2 at 2.66 Å), 2 Ir at 2.65 Å and 4 V at 2.76 Å [cuboctahedron]", "V2": "5 Rh (3 at 2.65 and 2 at 2.67 Å), 3 Ir at 2.65 Å and 4 V (2 at 2.72 and 2 at 2.76 Å) [cuboctahedron]", "Rh1": "8 V (4 at 2.65 and 4 at 2.67 Å) and 4 Rh at 2.75 Å [cuboctahedron]", "Rh2": "8 V (4 at 2.65 and 4 at 2.67 Å) and 4 Ir at 2.74 Å [cuboctahedron]", "Rh3": "8 V (6 at 2.65 and 2 at 2.66 Å) and 4 Rh (2 at 2.74 and 2 at 2.75 Å) [cuboctahedron]", "Ir": "8 V at 2.65 Å, 2 Rh at 2.74 Å and 2 Ir at 2.76 Å [cuboctahedron]"}, "lowest_mixture_of_other_formulas": [{"formula": "V3Ir", "space_group": "Pm-3n", "share_of_atoms": 0.444, "formation_energy_eV_per_atom": -0.563, "structure_is_from": "the Materials Project"}, {"formula": "VRh3", "space_group": "P6_3/mmc", "share_of_atoms": 0.444, "formation_energy_eV_per_atom": -0.424, "structure_is_from": "the Materials Project"}, {"formula": "VIr", "space_group": "Cmmm", "share_of_atoms": 0.111, "formation_energy_eV_per_atom": -0.605, "structure_is_from": "the Materials Project"}], "energy_above_that_mixture_meV_per_atom": 40}, "notes_on_the_results": {"notes": ["The VRh₃ in the mixture lies 9 meV per atom below a measured form, which is in space group Pm-3m (COD 1523066).", "In its magnetic order, a distortion strains the crystal by up to 0.3%, which is averaged out in the structure that is given."]}, "run_times": {"relaxation_and_ground_state": ["The learned potential PET-OMat, first guess at the structure, which DFT may not use (12 atoms): 9 s on 4 vCPUs (AMD EPYC).", "r²SCAN single point (12 atoms, 72 k-points, spin-polarised): 5.3 min on 4 vCPUs (AMD EPYC).", "r²SCAN single point, 5 runs (24 atoms, spin-polarised, light settings): from 1.8 min (160 k-points) to 7.6 min (144 k-points) on 16 vCPUs, summing to 23 min.", "r²SCAN relaxation, 10 runs (spin-polarised): from 20 s (12 atoms, 240 k-points, 6 steps) to 2.2 min (24 atoms, 320 k-points, 4 steps) on 16 vCPUs, summing to 12 min.", "r²SCAN single point (12 atoms, 300 k-points, light settings): 14 s on 4 vCPUs (AMD EPYC).", "r²SCAN single point, 37 runs (spin-polarised): from 9 s (12 atoms, 300 k-points, light settings) to 85 s (24 atoms, 280 k-points) on 16 vCPUs, summing to 20 min.", "r²SCAN single point with band energies (24 atoms, 320 k-points, bands at 217 k-points, spin-polarised): 2.1 min on 16 vCPUs (AMD EPYC).", "r²SCAN single point with density of states (24 atoms, 60 k-points, 480-point k-mesh for the density of states, spin-polarised): 59 s on 16 vCPUs (Intel Xeon).", "r²SCAN+SOC single point with density of states (24 atoms, 60 k-points, 480-point k-mesh for the density of states): 3.0 min on 16 vCPUs (AMD EPYC).", "Together these used 17 vCPU-hours."]}}